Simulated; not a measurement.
{"formula": "AgAu6Bi", "space_group": "P4/mmm", "property": "Bader charges", "method": {"name": "r²SCAN, with Bader's analysis of the density", "program": "our DFT code", "known_error": "In our tests on over 100 crystals, our DFT code's and VASP's mean charges of an element differed by 0.01 e in the median, and by about 0.3 e at most, in perchlorates, where our DFT code's match a calculation with all the electrons."}, "notes": ["Sites are numbered by element in the order of the structure's list, and are given only where an element's atoms differ by 0.05 e or more.", "A Bader charge is not an oxidation state: in a salt it's usually smaller, and in an alloy it also counts how the atoms share the space.", "Our own script averages the atoms' charges, and gives any maximum of the density on a bond between two like atoms of a non-metal or metalloid to those atoms.", "Electrons between the atoms, as in an electride, count as an atom's unless the density has a maximum there.", "The values leave out spin–orbit coupling."], "structure": {"cell": {"a": 4.259, "c": 8.36}, "sites": [["Ag", "1a", 0, 0, 0], ["Au", "1c", 0.5, 0.5, 0], ["Au", "1d", 0.5, 0.5, 0.5], ["Au", "4i", 0, 0.5, 0.2335], ["Bi", "1b", 0, 0, 0.5]], "relaxed_in": "r²SCAN", "starting_structure": "a calculated one from the Alexandria database"}, "values": {"mean_charges_e": {"Ag": 0.31, "Au": -0.18, "Bi": 0.76}, "charges_of_unlike_sites_e": {"Au1": -0.09, "Au2": -0.28, "Au3": -0.18}, "mean_basin_volumes_Å3": {"Ag": 15.4, "Au": 19.4, "Bi": 20.1}}, "ground_state": {"method": "r²SCAN", "program": "our DFT code", "energy_above_hull_meV_per_atom": 73, "magnetic_order": "none"}, "notes_on_the_results": {"notes": ["The remaining notes are on the crystal's structure and ground state.", "Spin–orbit coupling takes the ground state's density of states at the Fermi level from 0.30 to 0.37 per eV per atom."]}, "run_times": {"this_property": ["Our DFT code, r²SCAN single point with Bader charges (8 atoms, 576 k-points): 26 s on 4 vCPUs (Intel Xeon)."]}}